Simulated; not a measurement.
{"formula": "Fe6Ni5Pd", "space_group": "Cmmm", "property": "electric field gradients and quadrupole couplings", "method": {"name": "r²SCAN", "program": "our DFT code", "known_error": "In our tests on 74 crystals, none a known magnet or with a U, 83 quadrupole couplings lay typically 10% from the measured ones, but small ones can be far off, and in four salts with nearly degenerate d orbitals Fe's Mössbauer splittings were mostly 1.6 to 3 times too large."}, "notes": ["The gradients are for atoms at rest. Vzz is the tensor's principal value of largest size. A coupling is the size of eQVzz/h, for the isotope's tabulated quadrupole moment Q (Stone, IAEA, INDC(NDS)-0833, 2021). A site's number counts its element's sites in the structure's order.", "The gradient at Pd is what is left of large parts that cancel. In our repeats of gradients over 0.3 × 10²¹ V/m² that passed our other checks, our DFT code's and VASP's sizes differed by over a quarter at 3 of 36 sites of Pd and 12 of 55 of Pt.", "The gradients are those of the magnetic state, whose order, uneven filling of the orbitals or slight distortion can give a site a gradient or an asymmetry that the structure's symmetry forbids. Where it makes a site's atoms differ, the largest is given. An NQR line leaves out the hyperfine field of that order, which would split it.", "The remaining notes are on the crystal's structure and ground state.", "r²SCAN puts the magnetic metals Cr, Fe and Co too low in energy beside many of their compounds, so one that has been made can seem unstable, most of all where that element is among its competing phases.", "r²SCAN can give a metal moments that are too large, or that the real one lacks, and can choose the wrong order."], "caution": "Some of these results are doubtful; see the notes after them.", "structure": {"cell": {"a": 3.584, "b": 10.786, "c": 7.192}, "sites": [["Fe", "4k", 0, 0, 0.2396], ["Fe", "8n", 0, 0.3305, 0.2448], ["Ni", "2b", 0.5, 0, 0], ["Ni", "4i", 0, 0.1668, 0], ["Ni", "4j", 0, 0.1708, 0.5], ["Pd", "2c", 0.5, 0, 0.5]], "relaxed_in": "r²SCAN", "starting_structure": "a calculated one from the Alexandria database"}, "values": {"sites": {"Fe1": {"Vzz_1e21_V_per_m2": 2.63, "asymmetry": 0.24}, "Fe2": {"Vzz_1e21_V_per_m2": 3.32, "asymmetry": 0.07}, "Ni1": {"Vzz_1e21_V_per_m2": -0.54, "asymmetry": 0.51, "Vzz_axis": "along c", "isotope": "61Ni", "quadrupole_coupling_size_MHz": 2.12, "highest_NQR_line_MHz": 1.1}, "Ni2": {"Vzz_1e21_V_per_m2": -1.17, "asymmetry": 0.15, "Vzz_axis": "along c", "isotope": "61Ni", "quadrupole_coupling_size_MHz": 4.59, "highest_NQR_line_MHz": 2.3}, "Ni3": {"Vzz_1e21_V_per_m2": 0.21, "asymmetry": 0.65, "Vzz_axis": "along c", "isotope": "61Ni", "quadrupole_coupling_size_MHz": 0.827, "highest_NQR_line_MHz": 0.442}, "Pd": {"Vzz_1e21_V_per_m2": -0.57, "asymmetry": 0.01, "isotope": "105Pd", "quadrupole_coupling_size_MHz": 9.08, "highest_NQR_line_MHz": 2.73}}}, "ground_state": {"method": "r²SCAN", "program": "our DFT code", "energy_above_hull_meV_per_atom": 15, "magnetic_order": "ferromagnetic"}, "notes_on_the_results": {"notes": ["By Löwdin's projections, Ni1's d orbitals hold 8.81 electrons, and dxy + dx²−y² − (dxz + dyz)/2 − dz² is −0.01, with z along the axis of Vzz; Ni2's d orbitals hold 8.81 electrons, and dxy + dx²−y² − (dxz + dyz)/2 − dz² is −0.02, with z along the axis of Vzz; Ni3's d orbitals hold 8.82 electrons, and dxy + dx²−y² − (dxz + dyz)/2 − dz² is −0.01, with z along the axis of Vzz. These counts move charge from anions to cations, so they compare only between sites with like neighbours, and to about 0.03 electron. A positive imbalance makes Vzz more positive, but uneven p orbitals, which aren't counted, often outweigh it.", "The gradient at Ni1, Ni2 and Ni3 is less sure than the known error says. In our repeats of gradients over 0.3 × 10²¹ V/m² that passed our other checks, our DFT code's and VASP's sizes differed by over a quarter at 17 of 48 sites of Ni and 12 of 44 of Ir, against 4% of all others.", "At Fe1, Fe2 and Pd, a coarser mesh of k-points may change the gradient by up to a quarter, or by 0.04 × 10²¹ V/m² where it is small."]}, "run_times": {"this_property": ["Our DFT code, r²SCAN single point with electric field gradients, 2 runs (12 atoms, spin-polarised): 74 s (750 k-points) and 2.0 min (1,296 k-points) on 16 vCPUs (AMD EPYC).", "Our DFT code, r²SCAN single point (12 atoms, 750 k-points, spin-polarised): 77 s on 16 vCPUs (AMD EPYC).", "Together these used 72 vCPU-minutes."]}}